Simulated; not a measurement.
{"material": "amorphous Ti₃₈Hf₃₁Si₂₅Ta₆ oxide", "family": "amorphous high-κ oxides", "design": {"base": "Ti", "second": "Hf", "second_percent": 31, "third": "Ta", "third_percent": 6, "fourth": "Si", "fourth_percent": 25, "nitrogen": 0}, "nominal_atomic_percent": {"Hf": 10.23, "O": 67.0, "Si": 8.25, "Ta": 1.98, "Ti": 12.54}, "method": "One cell of this glass, which learned potentials quenched from the melt and DFT then relaxed. One cell's values scatter about the glass's. Springs kept the hot anions from pairing. So fast a quench leaves more disorder than a real glass has, and the composition may really crystallise or unmix. VASP then calculated the cells in r²SCAN+rVV10 at one k-point, without spin. A cell counts as relaxed if no force is over 0.15 eV/Å. A learned potential proposes how the ions follow a strain or a field, and directions in which it slides are pinned. That can leave one cell's modulus a fifth too high. The moduli are Voigt's averages, an upper bound. Neighbours are counted within 1.32 times the cation's usual distance to its three nearest anions, and their means are over the cations. The mean bond length averages each kind of bond's median. The formation energy is from the elements' crystals and molecules, whose runs had their own cutoff and k-meshes, with no correction. The electrons' responses are plain r²SCAN's. The spectrum is of independent electrons on a finer mesh, with the empty bands raised by HSE06's shift. Tauc's line is fitted where α is 30,000 to 200,000 per cm, and no gap is given where it ends well below the cells' lowest transitions. The index is at 633 nm, from ε∞ in a finite field, with that spectrum's dispersion.", "check_against_measurements": {"summary": "Against measurements on dense films and bulk glasses of oxides and oxynitrides, this method's mean error, and its root-mean-square error in a change, were: density 1% low and 5% (45 cases); Young's modulus 18% low and 21% (29 cases); index 1% high and 3% (34 cases); dielectric constant κ 3% low and 37% (76 cases); Tauc gap 13% low and 23% (31 cases, and 1 with no value). Over amorphous materials of all sorts, they were 1% high and 2% for 50 bond lengths, and 1% high and 13% for 53 coordination numbers. No formation energy or thermal conductivity was compared.", "properties": {"density": {"bar": "met", "least_change_taken_as_resolved": "12%"}, "Young's modulus": {"bar": "missed, with an error in a change of 21% (23% among films), against a bar of 11% and 64% for predicting no change", "least_change_taken_as_resolved": "26%"}, "refractive index": {"bar": "missed, with an error in a change of 4.1% among films, against a bar of 3.5% and 19% for predicting no change", "least_change_taken_as_resolved": "7%"}, "dielectric constant κ": {"bar": "missed, with an error in a change of 37% (45% among films), against a bar of 15% and 90% for predicting no change", "least_change_taken_as_resolved": "57%"}, "Tauc gap": {"bar": "missed, with an error in a change of 23%, against a bar of 9% and 39% for predicting no change", "least_change_taken_as_resolved": "26%"}, "mean bond length": {"bar": "missed, with an error in a change of 2.7% among films, against a bar of 2% and 22% for predicting no change", "least_change_taken_as_resolved": "4%"}, "mean coordination number": {"bar": "missed, with an error in a change of 13% (15% among films), against a bar of 10% and 69% for predicting no change", "least_change_taken_as_resolved": "17%"}}}, "atoms_in_the_cell": {"Hf": 10, "O": 65, "Si": 8, "Ta": 2, "Ti": 12}, "density_g_per_cm3": 5.576, "youngs_modulus_gpa": 110.449, "mean_coordination": 5.469, "mean_bond_length_angstrom": 1.932, "formation_energy_ev_per_atom": -3.301, "static_dielectric_constant": 16.336, "refractive_index": 2.055, "tauc_gap_ev": 4.14, "bulk_modulus_gpa": 83.773, "shear_modulus_gpa": 43.135, "electronic_dielectric_constant": 4.057, "hse06_gap_between_levels_at_gamma_ev": 4.049, "failures": [], "structure_from_the_learned_potential": {"cubic_cell_side_angstrom": 10.635, "positions_angstrom": {"Hf": [[5.857, 8.157, 7.855], [10.347, 1.743, 7.356], [7.505, 5.944, 9.77], [1.428, 2.32, 10.457], [5.829, 9.57, 4.875], [2.947, 10.573, 6.821], [1.184, 2.514, 4.568], [6.34, 0.684, 9.753], [8.823, 9.012, 7.667], [8.297, 1.218, 5.147]], "O": [[0.102, 8.32, 7.992], [10.611, 1.63, 1.116], [7.12, 7.773, 0.223], [5.771, 10.163, 2.827], [3.757, 4.318, 1.931], [8.175, 4.339, 5.605], [9.978, 2.397, 5.284], [1.26, 5.894, 8.389], [5.683, 6.373, 6.925], [10.341, 9.905, 1.485], [7.785, 7.379, 8.369], [4.18, 8.345, 4.248], [9.156, 4.298, 2.465], [8.239, 2.27, 7.12], [8.674, 6.394, 4.164], [3.446, 2.846, 10.312], [5.643, 3.779, 5.76], [2.883, 6.395, 3.105], [7.5, 10.437, 1.004], [6.261, 0.91, 5.392], [5.539, 2.19, 8.75], [3.7, 0.135, 4.741], [1.327, 4.308, 3.47], [10.012, 3.967, 7.617], [6.232, 5.356, 3.416], [5.047, 7.349, 1.624], [2.379, 9.536, 2.615], [3.067, 6.267, 0.296], [9.38, 0.128, 6.699], [2.938, 0.903, 8.657], [5.061, 2.084, 3.15], [1.409, 1.243, 6.348], [4.833, 7.531, 9.44], [7.739, 2.057, 3.371], [9.132, 5.427, 0.112], [4.036, 1.651, 6.735], [3.153, 3.051, 4.687], [6.885, 9.901, 8.416], [9.744, 8.308, 5.799], [0.513, 7.881, 0.034], [0.009, 8.338, 3.587], [5.739, 1.84, 0.849], [0.33, 6.195, 1.912], [4.01, 4.393, 7.628], [4.033, 5.673, 5.151], [1.226, 6.708, 5.353], [2.58, 9.116, 8.721], [1.578, 3.219, 8.519], [10.632, 1.307, 9.292], [6.534, 7.922, 3.67], [7.219, 8.643, 6.074], [8.567, 8.092, 2.221], [2.438, 1.913, 1.855], [8.134, 10.084, 4.171], [4.624, 10.238, 10.216], [1.837, 9.199, 5.314], [8.095, 1.672, 10.075], [5.745, 5.408, 10.575], [1.45, 4.271, 6.143], [9.265, 9.727, 9.524], [7.554, 4.612, 8.284], [1.995, 0.14, 0.178], [0.807, 4.127, 0.701], [0.816, 0.817, 3.674], [4.643, 9.359, 6.711]], "Si": [[4.884, 5.095, 6.45], [0.561, 8.126, 5.094], [3.101, 10.305, 9.75], [4.676, 6.615, 0.133], [0.981, 4.494, 7.69], [10.097, 4.923, 1.305], [2.994, 9.441, 4.073], [8.377, 3.893, 7.142]], "Ta": [[9.369, 0.48, 0.066], [4.789, 2.268, 5.065]], "Ti": [[8.488, 8.224, 4.301], [10.34, 8.05, 1.733], [6.579, 1.09, 2.323], [2.208, 5.331, 4.7], [4.079, 2.626, 1.513], [4.979, 6.665, 3.414], [6.83, 8.638, 1.677], [1.259, 7.659, 9.069], [2.263, 5.388, 1.72], [1.233, 0.304, 2.041], [8.001, 4.819, 3.845], [3.912, 2.729, 8.446]]}}, "structure_relaxed_by_dft": {"cubic_cell_side_angstrom": 10.588, "positions_angstrom": {"Hf": [[5.833, 8.147, 7.819], [10.315, 1.751, 7.326], [7.45, 5.922, 9.721], [1.422, 2.295, 10.4], [5.813, 9.526, 4.845], [2.924, 10.525, 6.812], [1.186, 2.482, 4.526], [6.334, 0.717, 9.694], [8.795, 8.969, 7.631], [8.274, 1.205, 5.127]], "O": [[0.155, 8.335, 7.939], [10.571, 1.624, 1.124], [7.071, 7.746, 0.202], [5.73, 10.107, 2.791], [3.76, 4.314, 1.946], [8.136, 4.328, 5.576], [9.941, 2.4, 5.25], [1.246, 5.878, 8.336], [5.671, 6.366, 6.891], [10.289, 9.857, 1.498], [7.756, 7.349, 8.325], [4.162, 8.307, 4.235], [9.111, 4.245, 2.424], [8.199, 2.247, 7.084], [8.634, 6.342, 4.114], [3.423, 2.844, 10.287], [5.635, 3.763, 5.748], [2.854, 6.375, 3.089], [7.479, 10.404, 1.0], [6.239, 0.9, 5.373], [5.525, 2.223, 8.709], [3.671, 0.152, 4.712], [1.32, 4.278, 3.434], [9.944, 3.957, 7.6], [6.202, 5.32, 3.377], [4.999, 7.321, 1.611], [2.352, 9.457, 2.598], [3.029, 6.223, 0.276], [9.357, 0.124, 6.662], [2.917, 0.925, 8.645], [5.04, 2.071, 3.141], [1.417, 1.251, 6.315], [4.803, 7.496, 9.392], [7.701, 2.079, 3.367], [9.095, 5.427, 0.088], [4.015, 1.651, 6.72], [3.146, 3.08, 4.677], [6.873, 9.881, 8.366], [9.69, 8.23, 5.791], [0.531, 7.852, 0.023], [10.576, 8.277, 3.585], [5.721, 1.844, 0.844], [0.322, 6.164, 1.91], [3.969, 4.402, 7.59], [4.039, 5.653, 5.111], [1.243, 6.664, 5.351], [2.601, 9.095, 8.673], [1.558, 3.198, 8.473], [0.013, 1.267, 9.251], [6.509, 7.869, 3.651], [7.19, 8.602, 6.049], [8.523, 8.051, 2.192], [2.42, 1.916, 1.918], [8.081, 10.027, 4.132], [4.637, 10.203, 10.177], [1.824, 9.158, 5.306], [8.08, 1.689, 10.019], [5.7, 5.363, 10.539], [1.418, 4.232, 6.102], [9.223, 9.65, 9.505], [7.468, 4.586, 8.241], [2.007, 0.144, 0.205], [0.803, 4.106, 0.682], [0.787, 0.753, 3.696], [4.629, 9.345, 6.676]], "Si": [[4.875, 5.083, 6.425], [0.56, 8.072, 5.091], [3.11, 10.271, 9.726], [4.636, 6.576, 0.128], [0.958, 4.477, 7.648], [10.046, 4.896, 1.28], [2.973, 9.399, 4.057], [8.315, 3.876, 7.111]], "Ta": [[9.327, 0.466, 0.079], [4.768, 2.252, 5.058]], "Ti": [[8.455, 8.161, 4.273], [10.291, 8.004, 1.715], [6.557, 1.09, 2.321], [2.211, 5.287, 4.674], [4.06, 2.619, 1.529], [4.94, 6.624, 3.399], [6.78, 8.601, 1.665], [1.285, 7.634, 9.02], [2.241, 5.348, 1.712], [1.22, 0.299, 2.051], [7.955, 4.759, 3.807], [3.892, 2.741, 8.422]]}}, "run_times": ["melt and quench on the learned potential PET-MAD-S 1.6 (with VASP's single points, to correct its pressure), 6 runs (97 to 100 atoms): 7,419 to 13,125 s each on 4 vCPUs (AMD EPYC).", "r²SCAN+rVV10 relaxation in VASP, 6 runs (97 to 100 atoms): 286 to 5,354 s each on 16 vCPUs (AMD EPYC, Intel Xeon).", "r²SCAN response to a field in VASP, 3 runs (97 atoms): 860 to 1,755 s each on 16 vCPUs (AMD EPYC, Intel Xeon).", "r²SCAN+rVV10 force constants in VASP, 3 runs (97 atoms): 619 to 777 s each on 16 vCPUs (AMD EPYC, Intel Xeon).", "r²SCAN+rVV10 elastic constants in VASP, 5 runs (97 to 100 atoms): 1,011 to 2,375 s each on 16 vCPUs (AMD EPYC, Intel Xeon).", "HSE06 levels in VASP, 3 runs (97 atoms): 132 to 289 s each on 16 vCPUs (AMD EPYC, Intel Xeon).", "r²SCAN optical spectrum in VASP, 3 runs (97 atoms): 558 to 768 s each on 16 vCPUs (AMD EPYC, Intel Xeon)."]}